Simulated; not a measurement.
{"formula": "CdSn2S2Br2", "space_group": "C2/m", "property": "relaxed structure and formation energy", "method": {"name": "r²SCAN+rVV10", "program": "dft", "known_error": "On layered crystals in our tests, it missed measured formation enthalpies by 0.08 eV per atom and volumes by 1.9% on average. Its competing phases and elements may have used any of our builds. Put on one zero, their energies agreed within 0.13 meV per atom in nine of ten, but about one magnetic run in fifty ended in another state."}, "notes": ["A learned potential took the relaxation's first steps, and DFT finished it. No distortion of lower symmetry was looked for, except any that an order of spins or orbitals brings, so the crystal may be unstable against one.", "The values with spin–orbit coupling rest on a further run, with no atom moved. All the others leave it out.", "The hull is built from a list of measured and predicted phases of these elements, in the same method. Most of those were relaxed by a learned potential and then loosely by DFT, which in a few left the potential's cell as it was.", "Our list of phases has no other structure of this formula, so none was compared.", "The gap in r²SCAN+rVV10 is typically 20 to 30% too narrow, by our tests."], "structure": {"cell": {"a": 14.024, "b": 4.037, "c": 8.138, "beta": 121.26}, "sites": [["Cd", "2a", 0, 0, 0], ["Sn", "4i", 0.1511, 0, 0.5586], ["S", "4i", 0.2042, 0, 0.291], ["Br", "4i", 0.4533, 0, 0.1917]], "relaxed_in": "r²SCAN+rVV10", "before_relaxation": {"source": "a calculated one from the Alexandria database", "space_group": "C2/m", "cell": {"a": 14.419, "b": 4.135, "c": 8.237, "beta": 122.17}, "sites": [["Cd", "2a", 0, 0, 0], ["Sn", "4i", 0.1526, 0, 0.5552], ["S", "4i", 0.2039, 0, 0.2899], ["Br", "4i", 0.4618, 0, 0.2036]]}}, "values": {"formation_energy_eV_per_atom": -0.721, "energy_above_hull_meV_per_atom": 26, "cohesive_energy_eV_per_atom": 3.2, "band_gap_eV": 1.97, "gap_is_direct": false, "least_direct_gap_eV": 2.14, "density_g_per_cm3": 4.84, "volume_Å3_per_atom": 28.13, "magnetic_order": "none", "formation_energy_with_spin_orbit_eV_per_atom": -0.713, "band_gap_with_spin_orbit_eV": 1.96, "least_direct_gap_with_spin_orbit_eV": 2.13, "dimensions_of_bonding": 2, "is_polar": false, "nearest_neighbours_Å": {"Cd–S": 2.6, "Sn–S": 2.64, "Cd–Br": 2.83}, "neighbours": {"Cd": "2 S at 2.60 Å and 4 Br at 2.83 Å [CdS₂Br₄ octahedron]", "Sn": "3 S (1 at 2.64 and 2 at 2.67 Å) and 2 Br at 3.48 Å [SnS₃ trigonal pyramid; 2 more Br at 3.67 Å]", "S": "1 Cd at 2.60 Å and 3 Sn (1 at 2.64 and 2 at 2.67 Å)", "Br": "2 Cd at 2.83 Å (91° apart) and 2 Sn at 3.48 Å"}, "shortest_distances_of_other_pairs_Å": {"Sn–Sn": 3.83, "Cd–Sn": 3.89}, "lowest_mixture_of_other_formulas": [{"formula": "SnS", "space_group": "Pnma", "share_of_atoms": 0.571, "formation_energy_eV_per_atom": -0.522, "structure_is_from": "the Materials Project"}, {"formula": "CdBr2", "space_group": "P6_3mc", "share_of_atoms": 0.429, "formation_energy_eV_per_atom": -1.048, "structure_is_from": "the Materials Project"}], "energy_above_that_mixture_meV_per_atom": 26}, "notes_on_the_results": {"notes": ["Through its 2 S and 4 Br, Cd shares faces with 2 Sn, edges with 2 Cd, and corners with 8 Sn. Through its 3 S and 2 Br, Sn shares a face with 1 Cd, edges with 4 Sn, and corners with 4 Cd.", "The strongest bonds, judged by their lengths, form layers, and the shortest contact between those is Sn–Br at 3.67 Å.", "The formation energy is relative to hcp Cd, grey Sn, orthorhombic S₈ and solid Br₂.", "No moments survive from a start with parallel spins.", "The band gap is indirect, from a point near k = (0.52, 0, 0.1) to a point near k = (0, 0.33, 0). The least direct gap lies at a point near k = (0, 0.28, 0). Here k is in the reciprocal axes of the conventional cell."]}, "run_times": {"relaxation_and_ground_state": ["The learned potential PET-MAD, first guess at the structure, which DFT may not use (7 atoms): 9 s on 4 vCPUs (Intel Xeon).", "r²SCAN+rVV10 single point, 2 runs (7 atoms): 7 s (36 k-points) and 13 s (48 k-points, spin-polarised) on 4 vCPUs (Intel Xeon).", "r²SCAN+rVV10 relaxation (7 atoms, 48 k-points, 8 steps): 16 s on 4 vCPUs (Intel Xeon).", "r²SCAN+rVV10 relaxation (7 atoms, 189 k-points, 5 steps): 14 s on 16 vCPUs (Intel Xeon).", "r²SCAN+rVV10 single point with band energies (7 atoms, 48 k-points, bands at 107 k-points): 3 s on 16 vCPUs (AMD EPYC).", "r²SCAN+rVV10 single point with band energies, 2 runs (7 atoms, 48 k-points): 8 s (bands at 15 k-points) and 9 s (bands at 44 k-points) on 4 vCPUs (Intel Xeon).", "r²SCAN+rVV10+SOC single point with band energies (7 atoms, 36 k-points, bands at 14 k-points): 6 s on 16 vCPUs (Intel Xeon).", "Together these used 10 vCPU-minutes."]}}